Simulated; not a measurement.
{"material": "amorphous SiO₂/largely crystalline HfO₂ with an oxide layer of 50% Dy and 50% Zr, at 10.9×10¹⁴ cations/cm²", "family": "thinner and thicker dipole layers between amorphous silica and largely crystalline hafnia", "design": {"dopant": "Dy", "codopant": "Zr", "share": 50, "cations": 12}, "added_cations_1e14_per_cm2": {"Dy": 5.44, "Zr": 5.44}, "method": "Learned potentials made this structure. NEP89 quenched the two films, and PET-MAD relaxed them, and then, with every mass set to 25 u, melted the middle of the stack at 5000 K, held it at 3200 K for 4.5 ps, cooled it to 1400 K in 9 ps and then to 100 K, and relaxed it. r²SCAN in our DFT code at 500 eV (PAW, Γ point, dipole correction) then relaxed it for up to 12 steps, towards 0.12 eV/Å. Atoms tagged 0 stayed where the potentials put them, and those tagged 2 moved as one body. The undoped stacks' and crystalline oxides' values were calculated beforehand in our DFT code, with the same PAW files. A threshold shift is the vacuum step of a blank, which is the same stack with a layer of HfO₂, less this stack's. The learned potential is poor for open 4f shells, so it melted Y in place of Dy, and only the DFT relaxation tells the two apart. There Dy is trivalent, with its 4f electrons held in the core, so their levels are left out of the gap. The blank's layer has as many cations as this one. What HSE06 adds to the blank is taken from a blank with eight. No cell was tested for whether bonds still join the silica to the hafnia.", "check_against_measurements": "At this dose the method failed its check. With La, Al and Y, mean shifts from the blank were 0.37 V off, where predicting no shift gives 0.29, though the three came out in the measured order. From the stack with no layer, which wasn't the check's zero, they were 0.20 V off. The measured values were interpolated or scaled from other doses, and the other elements and quantities are unchecked at this one. Measured with Dy alone, in other stacks: about −0.25 V from a 1 nm cap, of which an unknown share reached the interface (Van Elshocht et al., Journal of Vacuum Science and Technology B 27, 209, 2009). No measured shift was compared for Zr.", "limits": "There is no silicon channel, gate metal or fixed charge, and the layer was put at the interface by hand. The potentials have no explicit long-range electrostatics. PET-MAD's energies favour large dipoles more than r²SCAN's do, so it probably exaggerates differences between layers. The slab's free faces can set its gap. The melt's height is fixed by an assumed volume for each oxide, which the added thickness mostly repeats.", "note": "This is one small glass. Its step scatters from glass to glass by 0.6 to 1.2 V, depending on the layer, so only the mean of many is a prediction. A state's shares are as our DFT code divides it among the atoms, and another division would give other shares.", "caution": "Some of these results are doubtful; see the notes after them.", "zero_of_the_shifts": "The blank only adds HfO₂ to HfO₂, which should shift nothing, yet its vacuum step lies 0.41 ± 0.05 V from that of the stack with no layer, for an unknown cause. So the zero of these shifts is unsure by about that much, and those from the blank were mostly more negative than the measured ones. This layer's mean shift is negative from the blank and positive from the stack with no layer, so the calculation doesn't show which way it moves a threshold.", "threshold_shift_of_all_cells_V": {"mean": -0.297, "standard_error": 0.068, "cells": 128, "mean_from_the_stack_with_no_layer": 0.113}, "r2SCAN": {"vacuum_step_hafnia_less_silica_eV": -1.994, "slab_gap_eV": 4.124, "highest_filled_state_shares": {"Si": 0.03, "O": 0.95, "Hf": 0.0, "Dy": 0.01, "Zr": 0.01}, "lowest_empty_state_shares": {"Si": 0.01, "O": 0.38, "Hf": 0.24, "Dy": 0.01, "Zr": 0.37}, "threshold_shift_V": -0.151, "largest_force_left_eV_per_angstrom": 0.183, "dopants": {"Dy": {"effective_coordination_number": 6.0, "oxygen_bond_angstrom": 2.289, "share_of_its_oxygens_on_Si": 0.45, "share_of_its_oxygens_on_Hf": 0.48}, "Zr": {"effective_coordination_number": 5.11, "oxygen_bond_angstrom": 2.076, "share_of_its_oxygens_on_Si": 0.24, "share_of_its_oxygens_on_Hf": 0.62}}, "Si_O_Si_bridges": 40, "oxygens_on_one_Si": 16, "O_O_bonds": 0}, "structure_from_the_learned_potentials": {"cell_angstrom": [10.5, 10.5, 30.0], "elements": "Si O O Si O O Si O O O O O O O O O O O Si Si O Si O O O O Si Si O O Si O O Si Si O Si O Si Si O O O O Si Si O O O O O O O Si Si O O O Si Si Si O O Si O O O Si O O O Si O Hf Hf O Hf O O O Hf O O Hf O O O O O O Hf Hf Hf O O O O Hf O Hf Hf O O Hf Hf O O Hf O Hf Hf O Hf O Hf O Hf O O O O O Hf O O Hf O O O Hf O O O O O O O O O O O Hf O Hf O Dy Zr O O Dy O Dy O Zr O O Dy Zr Dy O O O Zr O O Dy O O O O Zr O O O O O Zr", "tags": "110110010111001001101111011001000100010100000111100100100011011010001010111222122112212221121211222211121221122221121111221122121121211221221112111111111111111111111111111111111", "positions_angstrom": [[4.259, 9.759, 11.391], [3.191, 6.635, 9.693], [6.627, 9.704, 5.256], [5.382, 3.157, 15.249], [9.385, 5.885, 11.023], [6.718, 4.893, 7.45], [4.509, 2.993, 8.163], [5.893, 2.894, 8.964], [7.6, 8.615, 7.548], [10.161, 4.093, 12.804], [6.971, 6.151, 12.225], [6.819, 9.856, 9.879], [5.556, 5.339, 5.113], [1.045, 4.351, 5.773], [4.088, 9.829, 9.761], [8.348, 3.036, 8.113], [1.243, 9.675, 5.387], [7.395, 4.687, 10.042], [1.488, 0.378, 11.398], [0.204, 8.68, 6.163], [5.469, 0.367, 11.831], [7.0, 0.388, 11.117], [1.378, 5.045, 10.835], [1.102, 9.707, 10.317], [4.457, 6.346, 7.232], [6.305, 2.276, 14.188], [2.578, 6.124, 11.14], [7.862, 9.688, 6.333], [9.864, 2.401, 6.076], [10.066, 3.244, 10.419], [4.021, 10.445, 8.272], [7.293, 3.114, 5.665], [2.915, 6.08, 5.14], [0.487, 2.276, 9.429], [3.371, 5.82, 8.295], [4.822, 3.277, 6.583], [7.117, 3.914, 8.694], [10.275, 0.903, 8.881], [1.555, 5.878, 6.029], [7.752, 6.044, 10.855], [3.652, 4.265, 8.712], [3.831, 10.454, 5.152], [1.917, 5.953, 7.61], [3.85, 1.557, 8.362], [6.113, 4.17, 6.111], [10.397, 4.656, 11.283], [7.389, 7.255, 9.822], [3.159, 6.706, 14.565], [7.823, 10.464, 12.509], [1.891, 1.73, 6.005], [5.171, 9.845, 7.291], [1.619, 1.744, 10.481], [8.015, 0.734, 6.821], [0.844, 2.901, 6.51], [9.52, 7.179, 15.498], [9.223, 9.119, 5.655], [2.683, 10.059, 7.437], [0.941, 3.118, 8.123], [0.018, 9.788, 9.121], [7.72, 8.682, 9.187], [2.395, 0.167, 5.95], [4.64, 8.39, 12.09], [7.664, 1.793, 10.835], [8.362, 2.306, 6.642], [2.916, 10.46, 12.033], [4.749, 7.971, 5.233], [0.517, 7.113, 5.772], [4.431, 6.442, 5.618], [9.187, 9.114, 9.699], [0.293, 8.938, 7.77], [6.573, 3.429, 16.417], [5.069, 9.499, 5.692], [2.949, 5.884, 19.82], [6.581, 2.112, 20.698], [9.231, 0.363, 19.422], [3.884, 9.129, 23.068], [5.001, 7.381, 23.357], [6.366, 0.378, 24.829], [2.348, 2.718, 18.804], [3.882, 5.634, 23.068], [4.999, 0.38, 23.354], [7.911, 2.162, 18.988], [5.301, 0.258, 21.176], [7.665, 9.123, 24.458], [3.884, 2.132, 23.066], [2.99, 8.703, 19.839], [9.134, 5.627, 23.069], [6.41, 2.124, 22.871], [8.809, 0.374, 24.879], [2.909, 6.96, 17.362], [0.89, 2.474, 17.379], [2.416, 9.128, 24.461], [1.253, 5.498, 20.778], [3.56, 3.881, 24.881], [10.457, 2.144, 19.284], [5.352, 7.387, 21.203], [8.809, 3.872, 24.878], [4.998, 3.882, 23.354], [8.814, 7.375, 24.885], [7.661, 2.123, 24.455], [6.425, 0.313, 13.976], [0.532, 6.406, 15.375], [9.592, 0.702, 17.302], [2.413, 2.13, 24.456], [4.104, 7.325, 18.879], [1.117, 3.88, 24.83], [9.135, 9.123, 23.068], [1.332, 9.264, 20.762], [6.486, 0.676, 17.339], [10.253, 7.375, 23.36], [10.249, 3.875, 23.355], [1.164, 9.118, 22.877], [7.664, 5.624, 24.458], [0.022, 5.442, 19.178], [6.684, 9.058, 20.72], [3.565, 7.382, 24.887], [1.357, 2.198, 20.761], [7.908, 7.308, 20.749], [0.007, 0.422, 21.209], [4.985, 2.134, 19.395], [6.412, 9.121, 22.873], [6.372, 7.375, 24.831], [3.922, 3.963, 19.574], [10.438, 3.858, 21.19], [6.367, 3.878, 24.829], [2.413, 5.63, 24.46], [2.524, 0.556, 20.629], [1.16, 2.124, 22.873], [5.406, 5.611, 19.264], [9.15, 3.873, 19.356], [6.411, 5.625, 22.872], [0.11, 9.308, 19.212], [1.162, 5.624, 22.875], [7.758, 3.898, 20.86], [9.03, 7.893, 16.876], [3.559, 0.381, 24.879], [9.133, 2.122, 23.065], [0.407, 7.382, 21.114], [1.122, 7.374, 24.836], [1.118, 0.38, 24.83], [7.988, 9.227, 19.006], [6.693, 5.697, 20.82], [2.522, 3.798, 21.097], [10.249, 0.374, 23.355], [7.854, 5.402, 18.67], [9.961, 4.294, 15.063], [6.258, 5.294, 17.359], [3.756, 5.408, 11.938], [3.44, 10.383, 17.542], [9.167, 2.055, 12.373], [7.853, 10.382, 15.301], [6.872, 9.117, 17.056], [1.838, 7.271, 12.074], [3.296, 0.301, 15.679], [5.25, 3.912, 21.216], [9.518, 3.446, 17.206], [5.046, 6.469, 13.123], [1.542, 7.722, 13.983], [9.409, 7.414, 19.053], [1.919, 9.521, 14.708], [5.709, 7.155, 17.123], [1.487, 4.03, 16.205], [4.112, 0.215, 19.383], [5.007, 9.867, 14.938], [4.134, 2.17, 15.546], [10.266, 0.049, 14.974], [1.409, 1.213, 15.976], [4.259, 4.502, 17.509], [0.365, 0.624, 12.568], [5.414, 9.061, 19.06], [2.996, 5.428, 16.143], [8.506, 5.931, 15.261], [7.784, 0.404, 20.892], [9.926, 8.352, 14.408], [9.23, 2.127, 14.708], [4.913, 4.709, 14.958], [7.946, 1.757, 16.683]]}, "structure_after_r2SCAN": {"cell_angstrom": [10.5, 10.5, 30.0], "elements": "Si O O Si O O Si O O O O O O O O O O O Si Si O Si O O O O Si Si O O Si O O Si Si O Si O Si Si O O O O Si Si O O O O O O O Si Si O O O Si Si Si O O Si O O O Si O O O Si O Hf Hf O Hf O O O Hf O O Hf O O O O O O Hf Hf Hf O O O O Hf O Hf Hf O O Hf Hf O O Hf O Hf Hf O Hf O Hf O Hf O O O O O Hf O O Hf O O O Hf O O O O O O O O O O O Hf O Hf O Dy Zr O O Dy O Dy O Zr O O Dy Zr Dy O O O Zr O O Dy O O O O Zr O O O O O Zr", "tags": "110110010111001001101111011001000100010100000111100100100011011010001010111222122112212221121211222211121221122221121111221122121121211221221112111111111111111111111111111111111", "positions_angstrom": [[4.338, 9.793, 11.362], [3.244, 6.676, 9.652], [6.627, 9.704, 5.256], [6.174, 3.147, 14.669], [9.593, 5.862, 10.75], [6.718, 4.893, 7.45], [4.509, 2.993, 8.163], [5.886, 2.915, 8.982], [7.6, 8.615, 7.548], [10.252, 4.16, 12.685], [7.322, 6.219, 12.178], [6.799, 9.783, 9.855], [5.556, 5.339, 5.113], [1.045, 4.351, 5.773], [4.1, 9.839, 9.754], [8.348, 3.036, 8.113], [1.243, 9.675, 5.387], [7.453, 4.658, 10.054], [1.572, 0.384, 11.34], [0.204, 8.68, 6.163], [5.552, 0.382, 11.798], [7.07, 0.35, 11.038], [1.569, 4.9, 10.77], [1.149, 9.683, 10.31], [4.457, 6.346, 7.232], [7.144, 2.457, 13.526], [2.734, 6.019, 11.059], [7.862, 9.688, 6.333], [9.864, 2.401, 6.076], [10.132, 3.188, 10.392], [4.021, 10.445, 8.272], [7.293, 3.114, 5.665], [2.915, 6.08, 5.14], [0.544, 2.232, 9.401], [3.371, 5.82, 8.295], [4.822, 3.277, 6.583], [7.117, 3.914, 8.694], [10.321, 0.876, 8.864], [1.555, 5.878, 6.029], [7.962, 6.031, 10.747], [3.652, 4.265, 8.712], [3.831, 10.454, 5.152], [1.917, 5.953, 7.61], [3.85, 1.557, 8.362], [6.113, 4.17, 6.111], [10.544, 4.628, 11.15], [7.484, 7.197, 9.727], [3.537, 6.578, 14.333], [7.913, 10.369, 12.387], [1.891, 1.73, 6.005], [5.171, 9.845, 7.291], [1.726, 1.72, 10.402], [8.015, 0.734, 6.821], [0.844, 2.901, 6.51], [9.89, 7.165, 15.301], [9.223, 9.119, 5.655], [2.683, 10.059, 7.437], [0.941, 3.118, 8.123], [0.045, 9.768, 9.127], [7.754, 8.664, 9.164], [2.395, 0.167, 5.95], [4.675, 8.4, 12.034], [7.76, 1.724, 10.718], [8.362, 2.306, 6.642], [2.99, 10.48, 12.024], [4.749, 7.971, 5.233], [0.517, 7.113, 5.772], [4.431, 6.442, 5.618], [9.2, 9.129, 9.709], [0.293, 8.938, 7.77], [7.28, 3.417, 15.914], [5.069, 9.499, 5.692], [3.795, 5.878, 19.476], [7.395, 2.121, 20.35], [10.053, 0.346, 19.12], [4.782, 9.132, 22.682], [5.9, 7.384, 22.971], [7.265, 0.381, 24.443], [3.091, 2.83, 18.368], [4.781, 5.638, 22.682], [5.897, 0.383, 22.968], [8.677, 2.178, 18.677], [6.146, 0.25, 20.767], [8.563, 9.126, 24.072], [4.782, 2.135, 22.68], [3.821, 8.696, 19.408], [10.033, 5.63, 22.683], [7.309, 2.127, 22.485], [9.707, 0.377, 24.493], [3.638, 6.867, 17.028], [1.603, 2.464, 17.014], [3.314, 9.131, 24.075], [2.1, 5.5, 20.399], [4.458, 3.885, 24.495], [11.244, 2.126, 18.941], [6.201, 7.381, 20.823], [9.707, 3.875, 24.492], [5.897, 3.886, 22.968], [9.712, 7.379, 24.499], [8.56, 2.126, 24.069], [6.716, 0.393, 13.906], [0.844, 6.361, 15.194], [10.28, 0.685, 16.99], [3.312, 2.133, 24.07], [4.895, 7.274, 18.471], [2.016, 3.883, 24.444], [10.034, 9.126, 22.682], [2.206, 9.273, 20.356], [7.04, 0.68, 17.233], [11.151, 7.378, 22.974], [11.147, 3.878, 22.969], [2.063, 9.122, 22.491], [8.562, 5.628, 24.072], [0.832, 5.458, 18.827], [7.499, 9.061, 20.356], [4.464, 7.385, 24.501], [2.223, 2.191, 20.357], [8.744, 7.317, 20.407], [0.891, 0.422, 20.843], [5.765, 2.167, 19.079], [7.31, 9.125, 22.487], [7.27, 7.379, 24.445], [4.759, 3.974, 19.179], [11.307, 3.856, 20.818], [7.266, 3.882, 24.443], [3.312, 5.634, 24.074], [3.384, 0.573, 20.136], [2.059, 2.127, 22.487], [6.236, 5.601, 18.847], [9.985, 3.893, 19.054], [7.31, 5.628, 22.486], [0.919, 9.306, 18.852], [2.06, 5.627, 22.489], [8.608, 3.902, 20.543], [9.529, 7.96, 16.654], [4.458, 0.384, 24.493], [10.032, 2.126, 22.679], [1.268, 7.389, 20.736], [2.021, 7.378, 24.45], [2.016, 0.383, 24.444], [8.767, 9.271, 18.704], [7.52, 5.693, 20.413], [3.383, 3.782, 20.714], [11.148, 0.377, 22.969], [8.669, 5.422, 18.367], [10.445, 4.276, 14.884], [7.175, 5.338, 16.918], [3.998, 5.357, 11.759], [3.998, 10.508, 17.203], [9.152, 2.139, 12.335], [8.298, 10.536, 15.093], [7.514, 9.118, 16.769], [1.962, 7.133, 11.982], [3.806, 0.159, 15.32], [6.111, 3.95, 20.834], [10.21, 3.439, 16.962], [5.318, 6.483, 12.877], [1.9, 7.62, 13.862], [10.196, 7.43, 18.746], [2.333, 9.394, 14.635], [6.418, 7.117, 16.721], [2.104, 4.039, 15.847], [5.013, 0.224, 18.9], [5.544, 9.615, 14.832], [5.198, 1.813, 14.868], [10.742, 0.075, 14.726], [2.076, 1.297, 15.511], [5.108, 4.452, 17.106], [0.456, 0.671, 12.494], [6.212, 9.004, 18.663], [3.718, 5.281, 15.863], [8.83, 5.888, 15.308], [8.637, 0.431, 20.595], [10.268, 8.306, 14.181], [9.759, 2.144, 14.642], [5.421, 4.573, 14.48], [8.57, 1.76, 16.526]]}, "notes_on_the_results": {"known_limit": "Where our DFT code holds a lanthanide's 4f shell in the core, it uses pslibrary's PAW files with an added f projector. That projector was set by agreement with VASP, so a repeat in VASP isn't wholly independent. "}, "run_times": ["melt and quench of 2 cells with the learned potential PET-MAD, 64 runs (177 atoms): 2,281 to 5,021 s each on 4 vCPUs (AMD EPYC, Intel Xeon).", "r²SCAN relaxation in our DFT code, 128 runs (177 atoms): 111 to 1,542 s each on 16 vCPUs (AMD EPYC, Intel Xeon).", "HSE06 single point in our DFT code, 4 runs (177 atoms): 526 to 774 s each on 16 vCPUs (AMD EPYC)."]}